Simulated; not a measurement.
{"formula": "Al2BiP", "space_group": "I-42d", "property": "Pockels effect", "method": {"name": "r²SCAN perturbation theory for χ⁽²⁾, the Raman tensors and the Born charges, and r²SCAN+rVV10 finite displacements for the vibrations at Γ, in a clamped cell at 0 K and at low optical frequency", "program": "The DFT code for χ⁽²⁾, the Raman tensors and the refractive indices for the vibrations, the Born charges and the clamped permittivity for the crystal's structure, with our own scripts for combining those by Veithen, Gonze and Ghosez's formula", "known_error": "In our tests on three crystals whose gaps in r²SCAN are under 1.5 eV, CdSe's r was 0.9 times the measured one, GaAs's 1.4 times, and CuCl's had the wrong sign."}, "notes": ["r is in Voigt's notation, with x, y and z along a, b and c. Symmetry gives the entries that aren't listed, and all change sign in the inverted crystal.", "Each largest value is over all polarisations of the light and directions of the field. The field's sense, which isn't given, is the one that makes r positive, and its parts' signs follow that.", "A field E changes the refractive index n by −n³rE/2.", "If spin–orbit coupling, which this response leaves out, makes the real gap narrower than r²SCAN's is without it, the electrons' response is probably larger, and if it closes or inverts the gap these values don't hold.", "The tests that give the known error had no compound of Bi.", "The remaining notes are on the crystal's structure and ground state.", "Without spin–orbit coupling, the gap in r²SCAN+rVV10 of a compound of Pb, Bi or Po can be far wider than the real one, as it is in PbTe and Bi₂Te₃.", "With spin–orbit coupling a gap in r²SCAN+rVV10 is usually too narrow, so it needn't be nearer the real one than the gap without."], "structure": {"cell": {"a": 5.901, "c": 11.65}, "sites": [["Al", "8d", 0.297, 0.25, 0.125], ["Bi", "4a", 0, 0, 0], ["P", "4b", 0, 0, 0.5]], "relaxed_in": "r²SCAN+rVV10", "starting_structure": "a calculated one from the Alexandria database"}, "values": {"largest_r_pm_per_V": 0.95, "largest_n3r_pm_per_V": 33.2, "largest_n3r_over_the_permittivity_along_the_field_pm_per_V": 2.61, "of_the_largest_r": {"light_polarised": "at θ = 49° from z and φ = 45° from x", "field": "at θ = 67° from z and φ = 45° from x", "electrons_part_pm_per_V": 1.51, "ions_part_pm_per_V": -0.56, "clamped_permittivity_along_the_field": 12.7, "vibrations_that_give_most": [{"frequency_cm-1": 364, "part_pm_per_V": -0.33, "kinetic_energy": "51% on P and 47% on Al"}, {"frequency_cm-1": 272, "part_pm_per_V": -0.24, "kinetic_energy": "86% on Al and 13% on Bi"}, {"frequency_cm-1": 294, "part_pm_per_V": -0.11, "kinetic_energy": "92% on Al"}]}, "r_pm_per_V": {"r41": 0.89, "r63": 0.64}, "electrons_parts_pm_per_V": {"r41": 1.33, "r63": 1.33}, "ions_parts_pm_per_V": {"r41": -0.44, "r63": -0.69}, "refractive_indices_for_light_polarised": {"across c": 3.266, "along c": 3.268}}, "ground_state": {"method": "r²SCAN+rVV10", "program": "dft", "energy_above_hull_meV_per_atom": 66, "magnetic_order": "none"}, "notes_on_the_results": {"notes": ["The electrons' response keeps r²SCAN's own gap, which is about 1.2 eV on its k-mesh, though a mesh can miss the band edges. The cell is clamped, as above its acoustic resonances, so the part that a piezoelectric strain adds is left out.", "The product n³r is largest for about the same light and field as r.", "The ratio of n³r to the clamped permittivity along the field is largest for about the same light and field as r.", "The structure was relaxed with older ones. The vibrations and the Born charges have the older ones too."]}, "run_times": {"this_property": ["r²SCAN+rVV10 finite-difference Γ-point phonons with their ground state (8 atoms, 147 k-points): 33 s on 16 vCPUs (Intel Xeon).", "r²SCAN DFPT permittivity and Born charges with their ground state (8 atoms, 147 k-points, 9×9×9 k-mesh for the density and further k-points of its own for the field's response): 3.2 min on 4 vCPUs (Intel Xeon Platinum 8259CL).", "r²SCAN DFPT Raman tensors and χ⁽²⁾ with their ground state (8 atoms, 4×4×4 k-mesh, further k-points of its own for the field's response): 4.2 min on 16 vCPUs (Intel Xeon).", "Together these used 89 vCPU-minutes."]}}